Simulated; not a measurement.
{"formula": "Ni2O(BO3)", "space_group": "Pnma", "property": "relaxed structure and formation energy", "method": {"name": "r²SCAN+U (U = 2.4 eV on Ni)", "program": "dft", "known_error": "On oxides and halides with a U in our tests, it missed measured formation enthalpies by 0.03 eV per atom and volumes by 1% on average. Its competing phases and elements may have used any of our builds. Put on one zero, their energies agreed within 0.13 meV per atom in nine of ten, but about one magnetic run in fifty ended in another state."}, "notes": ["A learned potential took the relaxation's first steps, and DFT finished it. No distortion of lower symmetry was looked for, except any that an order of spins or orbitals brings, so the crystal may be unstable against one.", "The hull is built from a list of measured and predicted phases of these elements, in the same method. Most of those were relaxed by a learned potential and then loosely by DFT, which in a few left the potential's cell as it was.", "The energies of the metals with a U, and of O₂, F₂ and Cl₂, each have a shift that is fitted to measured formation enthalpies.", "A label such as Ni1 counts that element's sites, in the structure's order.", "The formation energy is relative to Ni's fitted energy, α-rhombohedral B and O₂'s fitted energy.", "Its gap is called direct or indirect in the zone of the magnetic cell, which is twice as large as the crystal's primitive cell and folds its bands.", "In our tests on oxides of divalent Mn or Ni, the gap in r²SCAN with a U was mostly too narrow, by up to 1.8 eV.", "r²SCAN+U can choose the wrong magnetic order, or give one to a crystal that really has none."], "caution": "Some of these results are doubtful; see the notes after them.", "structure": {"cell": {"a": 9.103, "b": 3.056, "c": 9.162}, "sites": [["Ni", "4c", 0.1116, 0.25, 0.1951], ["Ni", "4c", 0.1217, 0.25, 0.5631], ["B", "4c", 0.1581, 0.25, 0.8735], ["O", "4c", 0.0125, 0.25, 0.3877], ["O", "4c", 0.0108, 0.25, 0.8706], ["O", "4c", 0.2355, 0.25, 0.004], ["O", "4c", 0.2367, 0.25, 0.7434]], "relaxed_in": "r²SCAN+U (U = 2.4 eV on Ni)", "before_relaxation": {"source": "a calculated one from the Alexandria database", "space_group": "Pnma", "cell": {"a": 9.217, "b": 3.088, "c": 9.253}, "sites": [["Ni", "4c", 0.1104, 0.25, 0.1967], ["Ni", "4c", 0.1226, 0.25, 0.5652], ["B", "4c", 0.1594, 0.25, 0.8763], ["O", "4c", 0.0117, 0.25, 0.3863], ["O", "4c", 0.0121, 0.25, 0.8702], ["O", "4c", 0.2318, 0.25, 0.008], ["O", "4c", 0.24, 0.25, 0.7483]]}}, "values": {"formation_energy_eV_per_atom": -1.682, "energy_above_hull_meV_per_atom": 10, "band_gap_eV": 0.51, "gap_is_direct": false, "least_direct_gap_eV": 0.54, "density_g_per_cm3": 5.01, "volume_Å3_per_atom": 9.1, "magnetic_order": "antiferromagnetic", "kind_of_order_is_decided_in_this_method": true, "net_moment_μB_per_formula_unit": 0.0, "dimensions_of_bonding": 3, "is_polar": false, "nearest_neighbours_Å": {"B–O": 1.34, "Ni–O": 1.89}, "neighbours": {"Ni1": "6 O (3 at 1.98, 1 at 2.08 and 2 at 2.11 Å) [NiO₆ octahedron, angles 80 to 101°]", "Ni2": "6 O at 1.89 to 2.08 Å [NiO₆ octahedron, angles 83 to 99°]", "B": "3 O (1 at 1.34 and 2 at 1.39 Å)", "O1": "4 Ni (1 at 1.89, 1 at 1.98 and 2 at 2.01 Å)", "O2": "1 B at 1.34 Å and 2 Ni at 1.98 Å", "O3 and O4": "1 B at 1.39 Å and 3 Ni at 1.96 to 2.11 Å"}, "shortest_distances_of_other_pairs_Å": {"Ni–Ni": 2.93}, "lowest_mixture_of_other_formulas": [{"formula": "Ni3O2(BO3)", "space_group": "P2/m", "share_of_atoms": 0.771, "formation_energy_eV_per_atom": -1.608, "structure_is_by_analogy": true}, {"formula": "NiB2O4", "space_group": "C2/c", "share_of_atoms": 0.2, "formation_energy_eV_per_atom": -2.258, "structure_is_from": "the Materials Project"}, {"formula": "O2", "share_of_atoms": 0.029}], "energy_above_that_mixture_meV_per_atom": 10}, "notes_on_the_results": {"notes": ["Through its 6 O, Ni1 shares edges with 4 Ni, and corners with 3 Ni (Ni–O–Ni 118 to 121°) and 5 B. Through its 6 O, Ni2 shares edges with 6 Ni, and corners with 3 Ni (Ni–O–Ni 118 to 121°) and 3 B. Through its 3 O, B shares corners with 8 Ni.", "Another structure of this formula, one built by analogy with a form of Fe₂BO₄, in space group P2_1/c, is level with the crystal, and has nearly the same volume.", "The relaxed crystal is itself among the listed phases, one built by analogy.", "The pattern of the opposed spins is in doubt, since the order that was lowest in rougher runs seems to lack a change of structure by which the ground state gained.", "In its magnetic order, a distortion strains the crystal by up to 2.0% and shifts atoms by up to 0.08 Å, which is averaged out in the structure that is given. Before that averaging, Ni2 has 6 O at 1.89 to 2.18 Å; Ni1 has 6 O at 1.97 to 2.13 Å.", "Occupations of the d shells' natural orbitals, out of 1 for each spin, with U = 2.4 eV on Ni: Ni1, majority 1.00 × 2, 0.99 × 2, 0.95 and minority 1.00, 0.99 × 2, 0.16, 0.14; Ni2, majority 1.00 × 3, 0.99, 0.74 and minority 1.00, 0.99 × 2, 0.26, 0.19.", "The electrons with a U may settle in several states, and this is the lowest that a search found in this cell."]}, "run_times": {"relaxation_and_ground_state": ["The learned potential PET-OMat, first guess at the structure, which DFT may not use (28 atoms): 20 s on 4 vCPUs (AMD EPYC).", "r²SCAN+U single point, 3 runs (28 atoms): from 17 s (108 k-points, light settings) to 28 s (40 k-points, spin-polarised) on 4 vCPUs (AMD EPYC), summing to 72 s.", "r²SCAN+U single point, 69 runs (spin-polarised): from 11 s (28 atoms, 40 k-points) to 2.2 min (56 atoms, 200 k-points) on 16 vCPUs (AMD EPYC), summing to 33 min.", "r²SCAN+U search for the lowest filling of the orbitals, 3 runs (spin-polarised, light settings): from 37 s (28 atoms, 12 k-points) to 78 s (56 atoms, 6 k-points) on 4 vCPUs (AMD EPYC), summing to 2.6 min.", "r²SCAN+U relaxation, 7 runs (spin-polarised): from 32 s (28 atoms, 90 k-points, 6 steps) to 81 s (28 atoms, 144 k-points, 7 steps) on 16 vCPUs (AMD EPYC), summing to 6.7 min.", "r²SCAN+U single point with band energies, 3 runs (56 atoms, 200 k-points, spin-polarised): from 97 s (bands at 38 k-points) to 2.6 min (bands at 109 k-points) on 16 vCPUs (AMD EPYC), summing to 6.0 min.", "Together these used 12 vCPU-hours."]}}